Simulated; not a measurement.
{"formula": "Ru2TiSn", "space_group": "Fm-3m", "property": "relaxed structure and ground state", "method": {"name": "vdW-DF3-opt2", "program": "VASP 6.6.1", "in_general": "The crystal is relaxed with density functional theory in VASP, a plane-wave PAW code, using vdW-DF3-opt2, a nonlocal van der Waals functional, with spin. DFT starts from a learned potential's guess (PET-MAD or PET-OMat) where that lies near the starting structure, and from the starting structure too where the guess goes far. A few collinear magnetic orders are tried wherever a moment survives, and the relaxation keeps the starting symmetry unless such an order lowers it. All this is at 0 K, for perfectly ordered crystals, without zero-point energy, spin–orbit coupling or a Hubbard U. VASP gives the energies, forces and stresses, and our own optimiser moves the atoms and the cell, with the stress corrected for the finite cutoff."}, "structure": {"cell": {"a": 6.253}, "sites": [["Ru", "8c", 0.25, 0.25, 0.25], ["Ti", "4a", 0, 0, 0], ["Sn", "4b", 0.5, 0.5, 0.5]], "relaxed_in": "vdW-DF3-opt2", "starting_structure": "a calculated one from the Materials Cloud three-dimensional crystals database, as copied in the data set Massive Atomic Diversity", "before_relaxation": {"space_group": "Fm-3m", "cell": {"a": 6.216}, "sites": [["Ru", "8c", 0.25, 0.25, 0.25], ["Ti", "4a", 0, 0, 0], ["Sn", "4b", 0.5, 0.5, 0.5]]}}, "values": {"volume_Å3_per_atom": 15.28, "density_g_per_cm3": 10.02, "formation_energy_eV_per_atom": -0.562, "band_gap_eV": 0.0, "magnetic_order": "none"}, "notes_on_the_results": {"notes": ["Relaxed Ru₂TiSn: space group Fm-3m, 4 atoms in the primitive cell, 15.28 Å³ per atom, 10.02 g/cm³", "Neighbours: Ru has 4 Sn at 2.71 Å, 4 Ti at 2.71 Å and 6 Ru at 3.13 Å. Ti has 8 Ru at 2.71 Å and 6 Sn at 3.13 Å. Sn has 8 Ru at 2.71 Å and 6 Ti at 3.13 Å.", "Formation energy: −0.562 eV per atom, from hcp Ru (space group P6_3/mmc), ω-Ti (space group P6/mmm; vdW-DF3-opt2 puts this form 12 meV per atom lower than hcp Ti) and white Sn (space group I4_1/amd; vdW-DF3-opt2 puts this form 13 meV per atom lower than grey Sn).", "Magnetism: no moments. No lower state came from starting with parallel spins.", "Band gap (vdW-DF3-opt2): none, as the valence and conduction bands overlap, by at least 0.06 eV. The density of states at the Fermi level, averaged over about 0.1 eV, is 0.04 per eV per atom."]}, "run_times": {"this_calculation": ["VASP, vdW-DF3-opt2 single point, 3 runs (4 atoms, light settings): from 20 s (4×4×4 k-mesh, spin-polarised) to 40 s (7×7×7 k-mesh, spin-polarised) on 16 vCPUs, summing to 85 s.", "The learned potential PET-OMat, finite-difference Hessian to precondition DFT's relaxation, 2 runs (4 atoms): 7 to 9 s each on 4 vCPUs (Intel Xeon).", "VASP, vdW-DF3-opt2 relaxation, 2 runs (4 atoms, 3 steps): 52 s (7×7×7 k-mesh) and 4.5 min (12×12×12 k-mesh) on 16 vCPUs.", "VASP, vdW-DF3-opt2 single point with band energies (4 atoms, 9×9×9 k-mesh, bands at 311 k-points): 75 s on 16 vCPUs (AMD EPYC).", "Together these used 2.2 vCPU-hours."]}}